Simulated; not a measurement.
{"formula": "(NH4)2AlB5O10·4H2O", "space_group": "C222_1", "property": "a calculation that gave no result", "of": {"calculation": "Bader's analysis"}, "method": {"name": "Bader's analysis, for the crystal as relaxed in r²SCAN", "program": "dft"}, "notes": ["The remaining notes are on the crystal's structure and ground state.", "The gap in r²SCAN is typically 20 to 30% too narrow, by our tests."], "structure": {"cell": {"a": 8.756, "b": 10.743, "c": 14.362}, "sites": [["N", "8c", 0.1194, 0.2426, 0.1491], ["H", "8c", 0.0387, 0.3101, 0.1647], ["H", "8c", 0.0216, 0.4322, 0.5157], ["H", "8c", 0.0645, 0.0162, 0.7131], ["H", "8c", 0.098, 0.1649, 0.1895], ["H", "8c", 0.1047, 0.2167, 0.0809], ["H", "8c", 0.1387, 0.4743, 0.2829], ["H", "8c", 0.1487, 0.4339, 0.3849], ["H", "8c", 0.2281, 0.2749, 0.1613], ["Al", "4a", 0.8721, 0, 0], ["B", "4b", 0, 0.7054, 0.25], ["B", "8c", 0.0138, 0.2145, 0.9135], ["B", "8c", 0.1729, 0.3906, 0.869], ["O", "4a", 0.4091, 0, 0], ["O", "4b", 0, 0.0384, 0.25], ["O", "8c", -0.0154, 0.1317, 0.9811], ["O", "8c", 0.0509, 0.2143, 0.6729], ["O", "8c", 0.1126, 0.312, 0.9377], ["O", "8c", 0.1277, 0.3758, 0.7789], ["O", "8c", 0.1393, 0.4, 0.3223], ["O", "8c", 0.2305, 0.0194, 0.3959]], "relaxed_in": "r²SCAN", "starting_structure": "a calculated one from the Open Quantum Materials Database"}, "ground_state": {"method": "r²SCAN", "program": "dft", "energy_above_hull_meV_per_atom": 11, "magnetic_order": "none"}, "notes_on_the_results": {"notes": ["The DFT code has no result, since this run didn't finish."]}, "run_times": {"this_calculation": ["r²SCAN single point with Bader charges, stopped by an error, 3 runs (76 atoms, 72 k-points): 5.4 to 8.2 min each on 16 vCPUs (Intel Xeon), summing to 19 min."]}}